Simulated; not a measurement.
{"formula": "C4H9N", "space_group": "P2_1/c", "property": "band gap", "method": {"name": "HSE06, without phonons or spin–orbit coupling, but for the values that name the coupling", "program": "dft", "known_error": "In our tests on crystals of molecules or rare-gas atoms, HSE06's gap was 2 to 4.6 eV narrower than our G₀W₀'s and 3.8 narrower than one measured band gap, though 0.3 above one edge of absorption."}, "structure": {"cell": {"a": 8.429, "b": 5.148, "c": 10.277, "beta": 111.3}, "sites": [["C", "4e", 0.1484, 0.1973, 0.1984], ["C", "4e", 0.1731, 0.2383, 0.5601], ["C", "4e", 0.2693, 0.5336, 0.759], ["C", "4e", 0.3068, 0.0627, 0.0532], ["H", "4e", 0.0165, 0.1502, 0.1832], ["H", "4e", 0.0547, 0.251, 0.4694], ["H", "4e", 0.1857, 0.1379, 0.7698], ["H", "4e", 0.2001, 0.7175, 0.7285], ["H", "4e", 0.2217, 0.0407, 0.563], ["H", "4e", 0.2434, 0.6065, 0.4914], ["H", "4e", 0.3276, 0.5309, 0.8729], ["H", "4e", 0.3944, 0.1407, 0.0066], ["H", "4e", 0.4803, 0.13, 0.2454], ["N", "4e", 0.4009, 0.5214, 0.6971]], "relaxed_in": "r²SCAN+rVV10", "starting_structure": "a measured one from the Crystallography Open Database"}, "values": {"band_gap_eV": 5.63, "gap_type": "direct", "valence_top_at": "Γ", "conduction_bottom_at": "Γ", "least_direct_gap_eV": 5.63, "band_gap_with_spin_orbit_eV": 5.63}, "ground_state": {"method": "r²SCAN+rVV10", "program": "dft", "energy_above_hull_meV_per_atom": 102, "band_gap_eV": 4.49, "magnetic_order": "none"}, "notes_on_the_results": {"notes": ["Spin–orbit coupling doesn't change the gap in r²SCAN on this structure, and so is taken not to change HSE06's.", "The remaining notes are on the crystal's structure and ground state.", "Its volume ends 8% smaller than in the measured structure from which it began. The calculation leaves out thermal and zero-point expansion."]}, "run_times": {"this_property": ["HSE06 single point with band energies (56 atoms, 12 k-points, bands at 4 k-points): 17 s on 16 vCPUs (AMD EPYC).", "r²SCAN single point, 2 runs (56 atoms): 4 s (32 k-points) and 8 s (96 k-points) on 16 vCPUs (AMD EPYC).", "r²SCAN single point with band energies, 3 runs (56 atoms, 32 k-points): from 6 s (bands at 15 k-points) to 11 s (bands at 10 k-points) on 16 vCPUs (AMD EPYC), summing to 26 s.", "r²SCAN+SOC single point with band energies (56 atoms, 32 k-points, with a search for the band edges over many further k-points): 13 s on 16 vCPUs (AMD EPYC).", "Together these used 18 vCPU-minutes.", "Of these, the runs added for a study of the band edges with spin–orbit coupling (methods run: r²SCAN, r²SCAN+SOC) used 14 vCPU-minutes.", "A calculation may also rest on runs that weren't added for it."]}}